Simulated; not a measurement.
{"formula": "As2Se3", "space_group": "P2_1/c", "property": "point defect", "of": {"defect": "Se vacancy", "site": ["Se", "4e", 0.1291, 0.6195, 0.5972]}, "method": {"name": "r²SCAN+rVV10 supercell at one k-point, searched from several starting structures in PBEsol, corrected for its size, and set against HSE06's band edges, with the energies of the states that are stable or nearly so from a larger supercell of 120 atoms", "program": "VASP 6.6.1, with our DFT code for the band edges and the permittivity, and pydefect 0.10.1 for the correction", "known_error": "Seven anion vacancies' levels were 0.6 eV from measured ones on average; formation energies were 0.5 eV off for Schottky and Frenkel pairs, nearly all in halides, and a like calculation of neutral oxygen vacancies was 0.8 eV off; those tests had no larger supercell."}, "notes": ["The remaining notes are on the crystal's structure and ground state.", "The gap in r²SCAN+rVV10 is typically 20 to 30% too narrow, by our tests."], "caution": "Some of these results are doubtful; see the notes after them.", "structure": {"cell": {"a": 4.327, "b": 10.001, "c": 12.799, "beta": 109.23}, "sites": [["As", "4e", 0.1074, 0.1756, 0.4892], ["As", "4e", 0.374, 0.1972, 0.7646], ["Se", "4e", 0.1291, 0.6195, 0.5972], ["Se", "4e", 0.3164, 0.0914, 0.3468], ["Se", "4e", 0.4409, 0.7022, 0.3782]], "relaxed_in": "r²SCAN+rVV10", "starting_structure": "a measured one from the Crystallography Open Database"}, "values": {"host_band_gap_eV": 2.0, "stable_charges": [2, 0, -1], "further_charges_may_be_stable": true, "transition_levels": [{"charges": "+2/0", "above_valence_band_eV": 0.22, "below_conduction_band_eV": 1.78}, {"charges": "0/-1", "above_valence_band_eV": 1.69, "below_conduction_band_eV": 0.31}], "formation_energy_with_fermi_level_at_valence_band_top_eV": {"+2": 0.28, "+1": 0.82, "0": 0.72, "-1": 2.41, "-2": 4.78}, "formation_energy_with_fermi_level_in_mid_gap_eV": 0.72, "growth_for_these_energies": {"favours_the_defect": "most", "chemical_potentials_from_elements_at_0_K_eV": {"Se": -0.23}, "in_equilibrium_with": ["elemental As"]}, "opposite_growth": {"chemical_potentials_from_elements_at_0_K_eV": {"Se": 0.0}, "in_equilibrium_with": ["elemental Se"], "adds_to_formation_energy_eV": 0.23}, "unpaired_electrons": {"+2": 0, "0": 0, "-1": 1}, "capture_of_a_carrier": {"charge_before": 2, "captures": "electron", "zero_phonon_line_eV": 1.47, "relaxation_energy_eV": 0.55, "mean_phonon_energy_meV": 9, "huang_rhys_factor": 62.0, "classical_barrier_to_nonradiative_capture_eV": 0.38, "emission_peak_if_radiative_eV": 0.92, "emission_width_at_300_K_eV": 0.4}}, "ground_state": {"method": "r²SCAN+rVV10", "program": "our DFT code", "energy_above_hull_meV_per_atom": 0, "magnetic_order": "none"}, "notes_on_the_results": {"notes": ["Charges from +2 to −2 were calculated, in a supercell of 60 atoms whose images lie 10.0 Å apart. There, at one mean-value k-point, away from Γ, VASP relaxed 48 defect structures with PBEsol, and then, with r²SCAN+rVV10, the best at each charge that the defect held. A relaxation stops, often at its first step in the second functional, once it is predicted to gain under 4 meV more in the first or 8 meV in the second, and that gain is counted. One that runs out of steps may have up to 50 meV left. The size correction (after Kumagai and Oba) uses a static permittivity of 7.4 to 14.9 by axis. Each of three sites of Se had its own search through the charges. The numbers here are for the site Se1, on which the defect costs least in r²SCAN+rVV10, to within 0.1 eV, in mid-gap.", "Aligned by the mean electrostatic potential, HSE06's valence-band top lies 0.24 eV below r²SCAN+rVV10's, and its conduction-band bottom 0.27 eV above r²SCAN+rVV10's, whose gap is 1.49 eV with the supercell's settings. Unless it is said below, a deep level stays put while those edges move, so its depth changes by that edge's shift.", "With r²SCAN+rVV10, VASP also relaxed the states that are stable or nearly so in a larger supercell, of 120 atoms whose images lie 15.7 Å apart, and corrected them likewise. That changed their energies by +0.03 eV at +2, +0.04 eV at +1, +0.02 eV at 0 and +0.06 eV at −1. The results include those changes, while the structures, the relaxation that follows a capture and any other state's energy are the first cell's. Counting from the valence-band top, the first cell alone gave (+2/0) at 0.23 eV; (0/−1) at 1.65 eV.", "The level (+2/0) takes more than one electron at once (negative U), and there the charge +1 lies 0.31 eV higher.", "At a charge of +2, one As atom nearby moves 1.1 Å away from the site, and then has 3 Se at 2.39 to 2.68 Å, while one other As atom moves 0.7 Å away from the site. At a charge of 0, its 2 nearest As (at first 2.39 to 2.42 Å away) move by 0.1 to 0.7 Å inwards. At a charge of −1, with one unpaired electron and 43% of the atoms' spin on three As, one As atom nearby moves 1.1 Å towards the site, and then has 2 Se at 2.41 to 2.44 Å and 1 As at 2.68 Å.", "At a charge of +2 the defect can capture an electron from the conduction-band bottom, which frees 1.47 eV. The atoms then move, by 10.1 amu^½ Å in mass-weighted distance, and give 0.55 eV to phonons, so the emission peaks at 0.92 eV. By the forces that set off that motion, the phonons' mean energy is 9 meV, and so the Huang–Rhys factor is 62. That makes the band 0.16 eV wide at half its height in the cold, and 0.40 eV at 300 K. The two states' parabolas cross 0.38 eV up, which is the classical barrier to capture without light. Any error in HSE06's gap passes into these energies. This capture is at the level (+2/+1), 0.53 eV above the valence-band top and 1.47 eV below the conduction-band bottom. That isn't among the levels above, since the state at a charge of +1 misses being stable by 0.31 eV where it comes nearest. In that state, with one unpaired electron and 64% of the atoms' spin on one As, its 2 nearest As (at first 2.39 to 2.42 Å away) move by 0.2 to 0.7 Å outwards. Stiff modes rule the phonons' mean energy, so the Huang–Rhys factor is a lower bound. In our tests in GaN, this method's emission peaks were 0.15 to 0.9 eV too low.", "That near the valence-band top, and at so high a charge, (+2/0) may not lie in the gap at all, given the error of the correction for the cell's size.", "The levels on the other sites are only for information, and are from r²SCAN+rVV10's energies in the first supercell, counted from HSE06's valence-band top. On Se3 it costs 0.89 eV more in mid-gap, and has (+2/+1) at 0.56 eV; (+1/0) at 0.74 eV; (0/−1) at 1.37 eV; (−1/−2) at 1.84 eV. On Se2 it costs 0.35 eV more in mid-gap, and has (+2/0) at 0.30 eV. Another site is within 0.1 eV of the cheapest somewhere in the gap, and its donor, acceptor and deepest levels may differ from the reported site's by over 0.25 eV, so the real crystal may have both sites' levels.", "With the Fermi level at the conduction-band bottom, As on Se's site and a distant vacancy of As together cost 1.2 eV less, so there this vacancy may turn into such a pair.", "At a charge of −2, where it isn't stable, the last carriers may be the band's own, which only so small a cell holds near the defect. The level (+2/0) lies inside r²SCAN's own valence band, and would leave the gap if it moved with that edge to HSE06's. Only the nearest neighbours are listed, so longer bonds may be left out. An element's sites are numbered in the order in which the structure lists them."]}, "run_times": {"this_property": ["Our DFT code, r²SCAN single point (20 atoms, 20 k-points): 11 s on 4 vCPUs (AMD EPYC).", "Our DFT code, r²SCAN single point (20 atoms, 84 k-points): 28 s on 16 vCPUs (Intel Xeon).", "Our DFT code, r²SCAN single point with band energies, 4 runs (20 atoms): from 7 s (48 k-points, bands at 4 k-points) to 19 s (20 k-points, bands at 61 k-points) on 16 vCPUs, summing to 57 s.", "Our DFT code, HSE06 single point with band energies (20 atoms, 24 k-points, bands at 6 k-points): 3.5 min on 32 vCPUs (AMD EPYC).", "Our DFT code, r²SCAN DFPT Γ-point phonons, permittivity and Born charges with their ground state (20 atoms, 45 k-points, 140-point k-mesh for the density and further k-points of its own for the field's response): 4.2 min on 16 vCPUs (AMD EPYC).", "pydefect, finite-size charge corrections, 57 runs: 2 to 3 s each on 4 vCPUs, summing to 2.4 min.", "Its runs, timed or not, include those on the perfect crystal, and any on an element, but not those behind its hull of competing phases."]}}